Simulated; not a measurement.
{"material": "Pnma PtSi(100) on P4/mmm SrNb₄O₆(001)", "family": "joints between two conductors", "design": {"substrate": "SrNb4O6", "film": "PtSi", "fit": 1}, "method": "One abrupt interface between two stoichiometric slabs in vacuum, at 0 K, with the film strained to the substrate. Indices are on the axes of each space group's standard setting. Each crystal was relaxed beforehand in r²SCAN+rVV10 in VASP. The learned potential PET-MAD ranked its faces and endings, and with D3 chose the arrangement, and but for magnetic metals and some other magnets set the film's thinning and inner displacements and each slab's far face, which DFT holds as they are. r²SCAN+rVV10 in our DFT code (PAW, 480 eV, dipole correction) relaxed up to 6 Å on each side of the interface, and the same atoms of each slab alone, for up to three pairs of endings. The values are those of the pair with the highest work of separation less the cost of its two cuts, which is the potential's less what the bare slabs gain in DFT.", "check_against_measurements": {"summary": "The works were compared with published values for 30 pairs. The 6 pairs of solid elements, whose values rest on estimated surface energies, were 0.27 J/m² off (root mean square), but the 24 of a metal on a carbide, nitride or boride, mostly measured as liquid drops and then raised by 28% (the median by which the solid metals' calculated surface energies exceed their liquids' measured surface tensions), were 1.3 J/m² too high on average, and their differences hardly beat predicting none (1.15 against 1.26 J/m²). The work functions of 41 faces, nearly all of elements, were 0.31 eV off, and 0.11 eV too low on average. Works between other compounds, and the distance, are unchecked. About a fifth of the library was added after this comparison: most of its magnets, ordered alloys and semimetals, every crystal of over 24 atoms, and those with Pr, Nd or a noble gas.", "properties": {"work of separation": {"bar": "missed, with an error in a change of 1.18 J/m², against a bar of 0.45 and 1.44 for predicting no change", "least_change_taken_as_resolved": "1.45 J/m²"}, "contact potential": {"bar": "missed, with an error in a change of 0.41 eV, against a bar of 0.30 and 0.82 for predicting no change", "least_change_taken_as_resolved": "0.45 eV"}}}, "warnings": ["Nothing tests how far the two crystals would react in time, or whether this interface could be grown. Other faces, endings or oxygen contents can give very different values."], "substrate": {"formula": "SrNb4O6", "space_group": "P4/mmm", "lattice_lengths_A": [4.162, 4.162, 16.19], "face": "(001)", "cells_in_the_ending": 1, "outer_planes_before_relaxing": "SrO, NbO₂ at 2.0 Å", "on_the_relaxed_bare_face": "each element's outermost atom lies at a depth of 0.0 Å for O, 0.3 Å for Sr and 1.9 Å for Nb", "bare_work_function_eV": 1.53}, "film": {"formula": "PtSi", "space_group": "Pnma", "lattice_lengths_A": [5.611, 3.606, 5.932], "face": "(100)", "cells_in_the_ending": 1, "outer_planes_before_relaxing": "Si, Pt₂ at 1.0 Å, Si at 2.0 Å, Si at 2.8 Å", "on_the_relaxed_bare_face": "each element's outermost atom lies at a depth of 0.0 Å for Si and 0.9 Å for Pt", "note": "The lattice lengths are the unstrained crystal's, and the bare levels the strained film's.", "bare_work_function_eV": 5.14}, "fit": "5 cells of PtSi(100) on 6 of SrNb₄O₆(001), with [001] along [110], in 103.9 Å² and 232 atoms; the film is strained by −0.8% and −2.1% in the plane and +1.8% along its normal", "values": {"work_of_separation_J_per_m2": 1.62, "shortest_distance_across_A": 1.72, "contact_potential_eV": 3.61}, "standard_errors": {}, "definitions": {"work_of_separation_J_per_m2": "The energy to part the interface into two relaxed slabs, with the film still strained.", "shortest_distance_across_A": "The shortest distance between an atom of the substrate and one of the film.", "contact_potential_eV": "The film's work function less the substrate's, on the bare faces that join."}, "search": ["the learned potential PET-MAD, with D3's dispersion, relaxed 32 placings of 2 pairs of endings, and has a work of separation of 1.69 J/m² for this one", "SrNb₄O₆ ends, before relaxing and in one cell of its face, in SrO, NbO₂ at 2.0 Å", "PtSi ends, before relaxing and in one cell of its face, in Si, Pt₂ at 1.0 Å, Si at 2.0 Å, Si at 2.8 Å"], "other_endings": ["in the same DFT with SrNb₄O₆ ending in NbO₂, Nb₂O at 2.2 Å, which ranks 0.11 J/m² behind: contact potential +2.11 eV and work of separation 1.53 J/m², with a bare work function of 3.02 eV for SrNb₄O₆ and Si–O nearest across (its joined cell's furthest atom, of Nb, moved 0.39 Å)"], "bonding": "shortest distance across 1.72 Å (Si–O, the film's atom first); contacts within 1.17 times their covalent radii and 0.7 Å of both atoms' shortest: Si–O 1.9 per nm² at 1.72–1.73 Å, Si–Sr 2.9 per nm² at 2.88–2.98 Å, Pt–Sr 10.6 per nm² at 3.12–3.64 Å", "structure": {"cell_A": [[4.162, 4.162, 0.0], [-12.486, 12.486, 0.0], [0.0, 0.0, 43.2]], "symbols": "O O Nb Nb Nb O Nb O O O Nb Nb Nb O O Sr O Nb O O O Sr O O Nb Nb Nb O Nb O O O Nb Nb Nb O O Sr O Nb O O O Sr O O Nb Nb Nb O Nb O O O Nb Nb Nb O O Sr O Nb O O O Sr O O Nb Nb Nb O Nb O O O Nb Nb Nb O O Sr O Nb O O O Sr O O Nb Nb Nb O Nb O O O Nb Nb Nb O O Sr O Nb O O O Sr O O Nb Nb Nb O Nb O O O Nb Nb Nb O O Sr O Nb O O O Sr Si Pt Pt Si Si Pt Pt Si Si Pt Pt Si Si Pt Pt Si Si Pt Pt Si Si Pt Pt Si Si Pt Pt Si Si Pt Pt Si Si Pt Pt Si Si Pt Pt Si Si Pt Pt Si Si Pt Pt Si Si Pt Pt Si Si Pt Pt Si Si Pt Pt Si Si Pt Pt Si Si Pt Pt Si Si Pt Pt Si Si Pt Pt Si Si Pt Pt Si Si Pt Pt Si Si Pt Pt Si Si Pt Pt Si Si Pt Pt Si Si Pt Pt Si", "substrate_atoms": 132, "positions_from_the_learned_potential_A": [[-8.32, 10.41, 6.75], [-6.25, 8.33, 6.75], [-6.24, 10.41, 6.88], [-8.33, 10.41, 8.78], [-6.24, 8.32, 8.79], [-8.32, 8.32, 8.96], [-6.24, 10.41, 10.98], [-8.32, 10.41, 10.98], [-6.24, 8.32, 10.98], [-4.16, 12.49, 13.02], [-8.32, 10.41, 13.11], [-6.24, 8.32, 13.11], [-6.24, 10.41, 15.06], [-8.32, 10.41, 15.23], [-6.24, 8.32, 15.23], [-8.31, 8.34, 17.06], [-6.39, 10.41, 17.19], [-6.21, 10.4, 19.07], [-8.26, 10.38, 19.31], [-6.15, 8.35, 19.11], [-6.2, 10.4, 21.25], [-8.19, 8.19, 21.15], [-8.32, 14.57, 6.75], [-6.25, 12.49, 6.75], [-10.4, 10.41, 6.88], [-8.33, 14.57, 8.78], [-6.24, 12.48, 8.79], [-8.32, 12.49, 8.96], [-10.41, 10.41, 10.98], [-8.32, 14.57, 10.98], [-6.24, 12.49, 10.98], [-8.32, 12.49, 13.02], [-8.32, 14.57, 13.11], [-6.24, 12.49, 13.11], [-10.41, 10.41, 15.06], [-8.32, 14.57, 15.23], [-6.24, 12.49, 15.23], [-8.34, 12.5, 16.98], [-10.23, 10.38, 17.15], [-10.33, 10.41, 19.12], [-8.29, 14.5, 18.72], [-6.17, 12.44, 19.14], [-6.7, 14.61, 20.89], [-8.17, 12.6, 20.81], [-4.16, 6.24, 6.75], [-2.09, 4.16, 6.75], [-2.08, 6.25, 6.88], [-4.16, 6.24, 8.78], [-2.08, 4.15, 8.79], [-4.16, 4.16, 8.96], [-2.08, 6.24, 10.98], [-4.16, 6.24, 10.98], [-2.08, 4.16, 10.98], [-4.16, 4.16, 13.02], [-4.16, 6.24, 13.11], [-2.08, 4.16, 13.11], [-2.08, 6.24, 15.06], [-4.16, 6.24, 15.23], [-2.08, 4.16, 15.23], [0.08, 8.24, 17.08], [-2.22, 6.25, 17.21], [-2.0, 6.19, 19.1], [-4.07, 6.24, 19.31], [-2.0, 4.16, 19.13], [-1.81, 6.0, 21.27], [0.19, 8.1, 21.18], [-4.16, 10.41, 6.75], [-2.09, 8.33, 6.75], [-6.24, 6.25, 6.88], [-4.16, 10.41, 8.78], [-2.08, 8.32, 8.79], [-4.16, 8.32, 8.96], [-6.24, 6.24, 10.98], [-4.16, 10.41, 10.98], [-2.08, 8.32, 10.98], [-4.16, 8.32, 13.02], [-4.16, 10.41, 13.11], [-2.08, 8.32, 13.11], [-6.24, 6.24, 15.06], [-4.16, 10.41, 15.23], [-2.08, 8.32, 15.23], [-4.14, 8.3, 16.96], [-6.18, 6.23, 17.19], [-6.12, 6.24, 19.15], [-4.21, 10.39, 18.96], [-1.95, 8.26, 19.2], [-2.45, 10.44, 20.93], [-4.03, 8.47, 20.7], [-0.0, 2.08, 6.75], [-10.41, 12.49, 6.75], [2.08, 2.09, 6.88], [-0.0, 2.08, 8.78], [-10.4, 12.48, 8.79], [-12.49, 12.49, 8.96], [2.08, 2.08, 10.98], [0.0, 2.08, 10.98], [-10.41, 12.49, 10.98], [0.0, 0.0, 13.02], [0.0, 2.08, 13.11], [-10.41, 12.49, 13.11], [2.08, 2.08, 15.06], [0.0, 2.08, 15.23], [-10.41, 12.49, 15.23], [-12.43, 12.47, 17.08], [1.91, 2.05, 17.1], [-10.29, 14.52, 19.04], [0.04, 2.07, 19.17], [-10.26, 12.49, 19.05], [-10.1, 14.82, 20.87], [-8.33, 16.46, 21.42], [-0.0, 6.24, 6.75], [2.08, 4.16, 6.75], [-2.08, 2.09, 6.88], [-0.0, 6.24, 8.78], [2.08, 4.15, 8.79], [0.0, 4.16, 8.96], [-2.08, 2.08, 10.98], [0.0, 6.24, 10.98], [2.08, 4.16, 10.98], [0.0, 4.16, 13.02], [0.0, 6.24, 13.11], [2.08, 4.16, 13.11], [-2.08, 2.08, 15.06], [0.0, 6.24, 15.23], [2.08, 4.16, 15.23], [0.09, 4.12, 17.01], [-2.1, 2.22, 17.14], [-1.95, 2.04, 19.09], [-0.02, 6.2, 18.95], [2.14, 4.18, 18.86], [1.79, 6.13, 20.9], [0.22, 4.18, 20.79], [-9.9, 14.87, 36.45], [2.27, 4.56, 35.61], [-11.45, 13.31, 35.49], [0.69, 2.98, 34.62], [-8.49, 16.27, 33.78], [1.78, 4.07, 32.72], [-11.05, 13.71, 32.64], [-0.77, 1.51, 31.74], [-9.89, 14.86, 30.86], [2.3, 4.56, 29.89], [-11.5, 13.24, 29.82], [0.69, 2.95, 28.85], [-8.45, 16.29, 27.99], [1.83, 4.11, 27.09], [-11.01, 13.74, 27.05], [-0.77, 1.56, 25.96], [-9.91, 14.86, 25.16], [2.19, 4.5, 24.24], [-11.56, 13.21, 24.31], [0.55, 2.88, 23.45], [0.09, 4.88, 36.45], [-0.22, 7.06, 35.61], [-1.46, 3.32, 35.49], [-1.8, 5.48, 34.62], [1.49, 6.28, 33.78], [-0.71, 6.57, 32.72], [-1.07, 3.72, 32.64], [-3.27, 4.01, 31.74], [0.09, 4.87, 30.86], [-0.2, 7.06, 29.89], [-1.51, 3.25, 29.82], [-1.81, 5.45, 28.85], [1.55, 6.32, 27.98], [-0.65, 6.6, 27.07], [-1.01, 3.75, 26.94], [-3.2, 4.05, 25.96], [0.0, 4.89, 25.04], [-0.29, 7.05, 24.19], [-1.68, 3.54, 23.9], [-1.81, 5.75, 22.96], [-2.4, 7.38, 36.45], [-2.72, 9.56, 35.61], [-3.96, 5.82, 35.49], [-4.3, 7.97, 34.62], [-1.0, 8.78, 33.78], [-3.21, 9.07, 32.72], [-3.56, 6.22, 32.64], [-5.77, 6.51, 31.74], [-2.4, 7.36, 30.86], [-2.7, 9.56, 29.89], [-4.01, 5.75, 29.82], [-4.31, 7.94, 28.85], [-0.96, 8.81, 27.98], [-3.16, 9.1, 27.09], [-3.53, 6.26, 26.98], [-5.72, 6.54, 25.91], [-2.41, 7.37, 25.13], [-2.75, 9.5, 24.22], [-3.89, 5.67, 24.11], [-4.4, 7.85, 23.49], [-4.9, 9.87, 36.45], [-5.22, 12.05, 35.61], [-6.45, 8.32, 35.49], [-6.8, 10.47, 34.62], [-3.5, 11.27, 33.78], [-5.71, 11.56, 32.72], [-6.06, 8.71, 32.64], [-8.26, 9.0, 31.74], [-4.9, 9.86, 30.86], [-5.2, 12.06, 29.89], [-6.51, 8.25, 29.82], [-6.81, 10.44, 28.85], [-3.45, 11.31, 27.98], [-5.66, 11.6, 27.05], [-6.0, 8.74, 26.98], [-8.22, 9.06, 25.95], [-4.89, 9.88, 25.11], [-5.22, 12.0, 24.16], [-6.58, 8.39, 24.11], [-6.52, 10.46, 22.93], [-7.4, 12.37, 36.45], [-7.72, 14.55, 35.61], [-8.95, 10.81, 35.49], [-9.29, 12.97, 34.62], [-6.0, 13.77, 33.78], [-8.21, 14.06, 32.72], [-8.56, 11.21, 32.64], [-10.76, 11.5, 31.74], [-7.4, 12.36, 30.86], [-7.69, 14.55, 29.89], [-9.01, 10.75, 29.82], [-9.3, 12.94, 28.85], [-5.93, 13.8, 27.98], [-8.15, 14.09, 27.1], [-8.51, 11.25, 26.92], [-10.71, 11.5, 25.97], [-7.38, 12.27, 25.03], [-7.78, 14.47, 24.26], [-8.72, 10.6, 23.86], [-9.4, 12.82, 23.48]], "relaxed_positions_A": [[-8.32, 10.41, 6.75], [-6.25, 8.33, 6.75], [-6.24, 10.41, 6.88], [-8.33, 10.41, 8.78], [-6.24, 8.32, 8.79], [-8.32, 8.32, 8.96], [-6.24, 10.41, 10.98], [-8.32, 10.41, 10.98], [-6.24, 8.32, 10.98], [-4.16, 12.49, 13.02], [-8.32, 10.41, 13.11], [-6.24, 8.32, 13.11], [-6.24, 10.41, 15.06], [-8.32, 10.41, 15.23], [-6.24, 8.32, 15.23], [-8.31, 8.34, 17.06], [-6.39, 10.41, 17.19], [-6.21, 10.41, 19.07], [-8.3, 10.39, 19.28], [-6.16, 8.35, 19.11], [-6.2, 10.42, 21.2], [-8.2, 8.22, 21.2], [-8.32, 14.57, 6.75], [-6.25, 12.49, 6.75], [-10.4, 10.41, 6.88], [-8.33, 14.57, 8.78], [-6.24, 12.48, 8.79], [-8.32, 12.49, 8.96], [-10.41, 10.41, 10.98], [-8.32, 14.57, 10.98], [-6.24, 12.49, 10.98], [-8.32, 12.49, 13.02], [-8.32, 14.57, 13.11], [-6.24, 12.49, 13.11], [-10.41, 10.41, 15.06], [-8.32, 14.57, 15.23], [-6.24, 12.49, 15.23], [-8.33, 12.49, 16.97], [-10.25, 10.38, 17.14], [-10.33, 10.42, 19.11], [-8.3, 14.51, 18.72], [-6.18, 12.46, 19.12], [-6.7, 14.61, 20.88], [-8.18, 12.61, 20.81], [-4.16, 6.24, 6.75], [-2.09, 4.16, 6.75], [-2.08, 6.25, 6.88], [-4.16, 6.24, 8.78], [-2.08, 4.15, 8.79], [-4.16, 4.16, 8.96], [-2.08, 6.24, 10.98], [-4.16, 6.24, 10.98], [-2.08, 4.16, 10.98], [-4.16, 4.16, 13.02], [-4.16, 6.24, 13.11], [-2.08, 4.16, 13.11], [-2.08, 6.24, 15.06], [-4.16, 6.24, 15.23], [-2.08, 4.16, 15.23], [0.1, 8.25, 17.07], [-2.22, 6.25, 17.21], [-1.99, 6.2, 19.09], [-4.1, 6.24, 19.32], [-2.01, 4.15, 19.12], [-1.8, 6.02, 21.22], [0.2, 8.1, 21.21], [-4.16, 10.41, 6.75], [-2.09, 8.33, 6.75], [-6.24, 6.25, 6.88], [-4.16, 10.41, 8.78], [-2.08, 8.32, 8.79], [-4.16, 8.32, 8.96], [-6.24, 6.24, 10.98], [-4.16, 10.41, 10.98], [-2.08, 8.32, 10.98], [-4.16, 8.32, 13.02], [-4.16, 10.41, 13.11], [-2.08, 8.32, 13.11], [-6.24, 6.24, 15.06], [-4.16, 10.41, 15.23], [-2.08, 8.32, 15.23], [-4.12, 8.32, 16.96], [-6.19, 6.22, 17.18], [-6.11, 6.24, 19.15], [-4.21, 10.39, 18.93], [-1.97, 8.27, 19.2], [-2.48, 10.44, 20.91], [-4.04, 8.49, 20.7], [-0.0, 2.08, 6.75], [-10.41, 12.49, 6.75], [2.08, 2.09, 6.88], [-0.0, 2.08, 8.78], [-10.4, 12.48, 8.79], [-12.49, 12.49, 8.96], [2.08, 2.08, 10.98], [0.0, 2.08, 10.98], [-10.41, 12.49, 10.98], [0.0, 0.0, 13.02], [0.0, 2.08, 13.11], [-10.41, 12.49, 13.11], [2.08, 2.08, 15.06], [0.0, 2.08, 15.23], [-10.41, 12.49, 15.23], [-12.43, 12.47, 17.07], [1.92, 2.06, 17.1], [-10.29, 14.52, 19.04], [0.04, 2.07, 19.15], [-10.29, 12.48, 19.02], [-10.12, 14.76, 20.87], [-8.37, 16.43, 21.47], [-0.0, 6.24, 6.75], [2.08, 4.16, 6.75], [-2.08, 2.09, 6.88], [-0.0, 6.24, 8.78], [2.08, 4.15, 8.79], [0.0, 4.16, 8.96], [-2.08, 2.08, 10.98], [0.0, 6.24, 10.98], [2.08, 4.16, 10.98], [0.0, 4.16, 13.02], [0.0, 6.24, 13.11], [2.08, 4.16, 13.11], [-2.08, 2.08, 15.06], [0.0, 6.24, 15.23], [2.08, 4.16, 15.23], [0.09, 4.11, 17.01], [-2.08, 2.19, 17.13], [-1.95, 2.03, 19.08], [-0.02, 6.19, 18.92], [2.15, 4.17, 18.87], [1.79, 6.11, 20.89], [0.22, 4.19, 20.78], [-9.9, 14.88, 36.47], [2.27, 4.58, 35.63], [-11.45, 13.33, 35.51], [0.69, 3.0, 34.64], [-8.5, 16.28, 33.8], [1.78, 4.09, 32.74], [-11.06, 13.73, 32.65], [-0.78, 1.53, 31.76], [-9.9, 14.87, 30.88], [2.29, 4.58, 29.91], [-11.51, 13.26, 29.84], [0.68, 2.97, 28.87], [-8.45, 16.31, 28.02], [1.84, 4.13, 27.14], [-11.0, 13.76, 27.1], [-0.74, 1.58, 25.99], [-9.92, 14.85, 25.25], [2.22, 4.47, 24.32], [-11.56, 13.21, 24.29], [0.61, 2.9, 23.45], [0.09, 4.89, 36.47], [-0.23, 7.08, 35.63], [-1.46, 3.34, 35.51], [-1.81, 5.49, 34.64], [1.49, 6.3, 33.8], [-0.72, 6.59, 32.74], [-1.07, 3.74, 32.65], [-3.27, 4.03, 31.76], [0.09, 4.88, 30.88], [-0.21, 7.08, 29.91], [-1.52, 3.27, 29.84], [-1.82, 5.46, 28.87], [1.55, 6.34, 27.99], [-0.65, 6.63, 27.09], [-1.01, 3.78, 26.96], [-3.2, 4.08, 25.95], [0.02, 4.9, 25.06], [-0.29, 7.06, 24.22], [-1.63, 3.56, 23.84], [-1.8, 5.77, 22.92], [-2.41, 7.39, 36.47], [-2.73, 9.57, 35.63], [-3.96, 5.84, 35.51], [-4.3, 7.99, 34.64], [-1.01, 8.79, 33.8], [-3.22, 9.08, 32.74], [-3.57, 6.23, 32.65], [-5.77, 6.52, 31.76], [-2.41, 7.38, 30.88], [-2.7, 9.57, 29.91], [-4.02, 5.77, 29.84], [-4.31, 7.96, 28.87], [-0.95, 8.83, 28.0], [-3.16, 9.13, 27.14], [-3.51, 6.27, 27.02], [-5.68, 6.59, 25.92], [-2.4, 7.35, 25.18], [-2.75, 9.5, 24.33], [-3.88, 5.69, 24.05], [-4.36, 7.9, 23.51], [-4.91, 9.89, 36.47], [-5.22, 12.07, 35.63], [-6.46, 8.33, 35.51], [-6.8, 10.49, 34.64], [-3.5, 11.29, 33.8], [-5.71, 11.58, 32.74], [-6.06, 8.73, 32.65], [-8.27, 9.02, 31.76], [-4.9, 9.88, 30.88], [-5.2, 12.07, 29.91], [-6.51, 8.27, 29.84], [-6.81, 10.46, 28.87], [-3.45, 11.33, 28.0], [-5.65, 11.63, 27.07], [-6.01, 8.77, 27.02], [-8.2, 9.08, 25.94], [-4.91, 9.89, 25.17], [-5.22, 12.01, 24.19], [-6.56, 8.41, 24.06], [-6.5, 10.49, 22.9], [-7.4, 12.39, 36.47], [-7.72, 14.57, 35.63], [-8.96, 10.83, 35.51], [-9.3, 12.98, 34.64], [-6.0, 13.79, 33.8], [-8.21, 14.08, 32.74], [-8.56, 11.23, 32.65], [-10.77, 11.52, 31.76], [-7.4, 12.38, 30.88], [-7.7, 14.57, 29.91], [-9.01, 10.76, 29.84], [-9.31, 12.96, 28.87], [-5.93, 13.82, 27.99], [-8.15, 14.12, 27.14], [-8.49, 11.26, 26.95], [-10.7, 11.54, 25.99], [-7.38, 12.29, 25.06], [-7.81, 14.5, 24.33], [-8.71, 10.64, 23.82], [-9.39, 12.87, 23.48]], "largest_force_eV_per_A": 0.046}, "run_times": ["structure search with the learned potential PET-MAD and D3 (232 atoms): 458 s on 16 vCPUs (Intel Xeon).", "r²SCAN+rVV10 relaxation of a slab in our DFT code, 4 runs (100 to 232 atoms): 234 to 2,697 s each on 16 vCPUs (AMD EPYC, Intel Xeon).", "r²SCAN+rVV10 single point of a slab in our DFT code, 2 runs (232 atoms): 423 to 520 s each on 60 vCPUs (Intel Xeon).", "r²SCAN+rVV10 relaxation of a slab in our DFT code (132 atoms): 1,600 s on 16 vCPUs (Intel Xeon).", "r²SCAN+rVV10 single point of a slab in our DFT code (132 atoms): 679 s on 16 vCPUs (Intel Xeon).", "r²SCAN+rVV10 single point of a slab in our DFT code, 2 runs (100 to 132 atoms): 53 to 501 s each on 16 vCPUs (AMD EPYC, Intel Xeon)."]}